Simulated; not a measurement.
{"material": "amorphous SiO₂/largely crystalline HfO₂ with an oxide layer of 50% Nb and 50% Y", "family": "dipole layers between amorphous silica and largely crystalline hafnia", "design": {"dopant": "Nb", "codopant": "Y", "share": 50}, "added_cations_1e14_per_cm2": {"Nb": 3.63, "Y": 3.63}, "method": "Learned potentials made this structure. NEP89 quenched the two films, and PET-MAD relaxed them, and then, with every mass set to 25 u, melted the middle of the stack at 5000 K, held it at 3200 K for 4.5 ps, cooled it to 1400 K in 9 ps and then to 100 K, and relaxed it. r²SCAN at 500 eV (PAW, Γ point, dipole correction) then relaxed it for up to 12 steps, towards 0.12 eV/Å. Atoms tagged 0 stayed where the potentials put them, and those tagged 2 moved as one body. The undoped stacks' and crystalline oxides' values were calculated beforehand in the DFT code, with the same PAW files. A threshold shift is the vacuum step of a blank, which is the same stack with a layer of HfO₂, less this stack's.", "check_against_measurements": "This method missed its check: for six elements, differences between mean shifts were 0.32 V off, where 0.25 was allowed and predicting no change gives 0.44. That supports a large change's direction, and not its size. The other quantities are unchecked. No measured shift was compared for Nb. Measured with Y alone, in other stacks: −0.14 V for 0.1 nm of its oxide, and −0.22 V for 0.7 nm (Zheng et al., IEEE Transactions on Electron Devices, 2022).", "limits": "There is no silicon channel, gate metal or fixed charge, and the layer was put at the interface by hand. The potentials have no explicit long-range electrostatics. PET-MAD's energies favour large dipoles more than r²SCAN's do, so it probably exaggerates differences between layers. The slab's free faces can set its gap. The melt's height is fixed by an assumed volume for each oxide, which the added thickness mostly repeats.", "note": "This is one small glass. Its step scatters from glass to glass by 0.6 to 1.2 V, depending on the layer, so only the mean of many is a prediction. A state's shares are as the DFT code divides it among the atoms, and another division would give other shares.", "zero_of_the_shifts": "The blank only adds HfO₂ to HfO₂, which should shift nothing, yet its vacuum step lies 0.26 ± 0.05 V from that of the stack with no layer, for an unknown cause. So the zero of these shifts is unsure by about that much, and those from the blank were mostly more negative than the measured ones. This layer's mean shift is negative from the blank and positive from the stack with no layer, so the calculation doesn't show which way it moves a threshold.", "threshold_shift_of_all_cells_V": {"mean": -0.158, "standard_error": 0.061, "cells": 126, "mean_from_the_stack_with_no_layer": 0.104}, "r2SCAN": {"vacuum_step_hafnia_less_silica_eV": -1.508, "slab_gap_eV": 3.447, "highest_filled_state_shares": {"O": 0.96, "Si": 0.0, "Hf": 0.04, "Y": 0.0, "Nb": 0.0}, "lowest_empty_state_shares": {"O": 0.33, "Si": 0.0, "Hf": 0.03, "Y": 0.03, "Nb": 0.62}, "threshold_shift_V": -0.388, "largest_force_left_eV_per_angstrom": 0.099, "dopants": {"Nb": {"effective_coordination_number": 4.57, "oxygen_bond_angstrom": 1.929, "share_of_its_oxygens_on_Si": 0.11, "share_of_its_oxygens_on_Hf": 0.67}, "Y": {"effective_coordination_number": 5.46, "oxygen_bond_angstrom": 2.249, "share_of_its_oxygens_on_Si": 0.29, "share_of_its_oxygens_on_Hf": 0.62}}, "Si_O_Si_bridges": 44, "oxygens_on_one_Si": 8, "O_O_bonds": 0}, "structure_from_the_learned_potentials": {"cell_angstrom": [10.5, 10.5, 29.0], "elements": "O O O O Si Si O Si Si Si Si O O Si O O O O Si O O O Si O O O Si Si O Si Si Si Si O O O O Si O O O Si O Si O O O O Si O O O O O O Si Si O Si O O O O O Si O O O O Si O O Hf O O O O O O O O O O O O O O Hf O Hf O Hf O O Hf O O O O O Hf Hf O Hf O O O O O Hf O Hf Hf Hf O Hf O Hf O Hf O O O O O O Hf Hf Hf O Hf O O O Hf Hf Hf O O O O Hf Hf O O O O Y O Nb Nb Y O O O Nb Nb O O Y O O O O Y O O O", "tags": "111001101011111101001001001001000101011101111011100000110100111010100101112111121122211222112212121121212222222112221212121211122212112121121112111111111111111111111111", "positions_angstrom": [[1.925, 4.055, 13.611], [0.187, 6.36, 13.225], [0.841, 6.447, 10.505], [1.158, 9.436, 7.116], [10.282, 9.322, 7.922], [7.46, 4.923, 11.277], [0.532, 0.73, 11.204], [3.871, 9.848, 6.43], [2.522, 3.626, 12.215], [7.702, 5.45, 6.382], [4.08, 0.09, 9.334], [4.189, 7.012, 10.653], [0.003, 8.596, 11.868], [9.127, 6.032, 13.532], [5.354, 9.888, 10.109], [0.651, 1.699, 15.067], [6.388, 6.367, 6.183], [1.656, 4.036, 10.918], [8.786, 3.986, 8.775], [4.925, 8.612, 6.26], [10.283, 4.462, 9.106], [4.45, 1.598, 8.752], [5.206, 7.167, 6.943], [8.158, 10.452, 13.947], [5.641, 7.363, 8.508], [8.546, 9.056, 5.342], [3.905, 7.519, 12.166], [4.771, 2.083, 7.239], [7.656, 3.997, 5.647], [1.154, 5.022, 9.754], [1.164, 9.407, 5.504], [3.706, 4.853, 7.839], [9.131, 0.048, 5.745], [4.796, 4.94, 9.042], [3.899, 6.18, 6.903], [7.992, 3.818, 10.208], [9.299, 10.493, 7.375], [5.033, 4.964, 13.128], [8.18, 2.255, 12.822], [4.002, 4.308, 12.108], [9.624, 7.906, 7.462], [10.106, 9.918, 10.996], [2.349, 7.364, 12.439], [7.849, 0.728, 12.531], [4.27, 9.083, 12.341], [0.422, 7.996, 5.096], [2.893, 0.082, 10.424], [6.612, 6.052, 10.542], [5.299, 6.34, 9.695], [3.931, 3.467, 7.007], [6.352, 2.299, 7.106], [4.395, 0.877, 6.195], [0.125, 0.099, 5.039], [2.744, 9.601, 5.246], [6.703, 8.641, 12.46], [2.076, 0.663, 11.693], [9.46, 7.758, 5.826], [8.461, 7.259, 14.383], [7.792, 2.586, 6.453], [8.871, 6.288, 5.606], [6.512, 4.448, 12.562], [6.222, 0.626, 12.231], [8.633, 5.706, 12.029], [8.246, 1.367, 5.463], [5.68, 9.664, 11.722], [8.867, 2.793, 7.664], [2.761, 2.046, 12.075], [2.251, 5.004, 8.537], [7.91, 5.144, 7.987], [0.827, 7.198, 11.965], [3.472, 9.816, 8.018], [10.341, 9.412, 9.493], [2.142, 2.4, 18.567], [0.808, 8.003, 18.075], [1.604, 9.448, 23.958], [7.869, 8.997, 16.39], [0.522, 5.747, 19.407], [0.511, 3.082, 17.293], [3.272, 7.71, 18.318], [6.847, 5.95, 23.961], [3.35, 9.485, 20.255], [2.978, 4.315, 18.421], [1.919, 7.698, 22.142], [9.662, 9.453, 23.909], [9.659, 5.957, 23.916], [3.173, 2.58, 16.613], [0.492, 5.964, 16.517], [5.7, 0.7, 23.53], [4.449, 4.208, 21.948], [8.291, 5.954, 22.439], [5.883, 9.434, 20.067], [4.691, 7.673, 19.818], [4.449, 0.7, 21.944], [7.175, 4.202, 22.146], [7.12, 8.931, 14.511], [7.174, 0.702, 22.145], [3.305, 5.995, 20.328], [4.405, 5.96, 23.907], [5.794, 5.884, 20.085], [8.48, 2.314, 16.156], [5.703, 4.202, 23.533], [4.885, 0.686, 19.857], [7.173, 7.702, 22.148], [4.504, 4.335, 19.859], [1.922, 0.7, 22.141], [9.701, 0.702, 21.955], [9.661, 2.452, 23.91], [6.848, 9.452, 23.961], [1.92, 4.204, 22.136], [3.037, 9.45, 22.425], [4.406, 9.453, 23.898], [9.937, 0.712, 19.887], [2.152, 9.484, 18.594], [0.457, 0.7, 23.536], [9.7, 4.204, 21.956], [5.699, 7.701, 23.534], [2.741, 9.917, 16.514], [0.457, 4.201, 23.537], [8.758, 7.601, 18.286], [0.454, 7.699, 23.54], [0.638, 9.474, 20.067], [1.603, 5.947, 23.96], [8.594, 9.452, 20.159], [1.604, 2.454, 23.953], [3.05, 5.437, 16.173], [3.337, 2.47, 20.287], [7.128, 2.267, 17.945], [3.04, 5.952, 22.428], [8.289, 9.452, 22.438], [4.406, 2.453, 23.897], [9.704, 4.098, 19.846], [6.848, 2.452, 23.957], [6.12, 0.43, 18.058], [3.531, 0.756, 18.347], [8.291, 2.452, 22.436], [10.04, 7.66, 19.813], [3.038, 2.453, 22.423], [5.811, 2.553, 19.523], [8.596, 2.356, 20.363], [9.702, 7.699, 21.955], [8.646, 5.929, 20.331], [1.906, 6.17, 17.937], [7.327, 9.282, 18.422], [4.449, 7.7, 21.945], [8.719, 0.819, 18.194], [5.518, 4.547, 17.753], [8.305, 3.976, 18.347], [7.352, 3.188, 14.479], [5.191, 4.345, 14.643], [4.399, 0.619, 16.179], [4.247, 4.088, 16.429], [9.933, 7.943, 16.214], [0.875, 0.719, 18.23], [1.911, 10.266, 13.028], [10.41, 10.13, 16.104], [1.614, 10.208, 14.902], [10.119, 1.457, 16.631], [5.501, 9.838, 15.41], [9.049, 4.692, 14.469], [0.687, 4.203, 15.252], [4.784, 6.563, 13.191], [3.483, 0.91, 14.695], [1.195, 8.474, 14.852], [0.602, 2.577, 19.927], [7.265, 5.926, 18.55], [6.057, 7.737, 18.238], [5.775, 2.28, 16.266], [8.62, 10.463, 11.313]]}, "structure_after_r2SCAN": {"cell_angstrom": [10.5, 10.5, 29.0], "elements": "O O O O Si Si O Si Si Si Si O O Si O O O O Si O O O Si O O O Si Si O Si Si Si Si O O O O Si O O O Si O Si O O O O Si O O O O O O Si Si O Si O O O O O Si O O O O Si O O Hf O O O O O O O O O O O O O O Hf O Hf O Hf O O Hf O O O O O Hf Hf O Hf O O O O O Hf O Hf Hf Hf O Hf O Hf O Hf O O O O O O Hf Hf Hf O Hf O O O Hf Hf Hf O O O O Hf Hf O O O O Y O Nb Nb Y O O O Nb Nb O O Y O O O O Y O O O", "tags": "111001101011111101001001001001000101011101111011100000110100111010100101112111121122211222112212121121212222222112221212121211122212112121121112111111111111111111111111", "positions_angstrom": [[2.068, 4.066, 13.582], [0.283, 6.304, 13.183], [0.879, 6.444, 10.474], [1.158, 9.436, 7.116], [10.282, 9.322, 7.922], [7.517, 4.898, 11.229], [0.56, 0.693, 11.223], [3.871, 9.848, 6.43], [2.607, 3.601, 12.172], [7.702, 5.45, 6.382], [4.112, 0.079, 9.322], [4.243, 6.96, 10.648], [0.047, 8.56, 11.875], [9.229, 5.94, 13.442], [5.387, 9.876, 10.098], [0.966, 1.566, 14.973], [6.388, 6.367, 6.183], [1.701, 4.033, 10.91], [8.786, 3.986, 8.775], [4.925, 8.612, 6.26], [10.281, 4.457, 9.129], [4.45, 1.598, 8.752], [5.206, 7.167, 6.943], [8.305, 10.457, 13.848], [5.641, 7.363, 8.508], [8.546, 9.056, 5.342], [3.984, 7.457, 12.162], [4.771, 2.083, 7.239], [7.656, 3.997, 5.647], [1.167, 5.008, 9.75], [1.164, 9.407, 5.504], [3.706, 4.853, 7.839], [9.131, 0.048, 5.745], [4.823, 4.923, 9.018], [3.899, 6.18, 6.903], [7.984, 3.764, 10.178], [9.299, 10.493, 7.375], [5.132, 4.874, 13.073], [8.303, 2.219, 12.666], [4.117, 4.214, 12.037], [9.624, 7.906, 7.462], [10.161, 9.87, 10.974], [2.422, 7.325, 12.398], [7.938, 0.692, 12.422], [4.381, 9.01, 12.35], [0.422, 7.996, 5.096], [2.924, 0.059, 10.403], [6.668, 6.036, 10.514], [5.344, 6.312, 9.676], [3.931, 3.467, 7.007], [6.352, 2.299, 7.106], [4.395, 0.877, 6.195], [0.125, 0.099, 5.039], [2.744, 9.601, 5.246], [6.824, 8.612, 12.403], [2.116, 0.631, 11.666], [9.46, 7.758, 5.826], [8.579, 7.151, 14.309], [7.792, 2.586, 6.453], [8.871, 6.288, 5.606], [6.623, 4.408, 12.524], [6.3, 0.59, 12.203], [8.737, 5.655, 11.936], [8.246, 1.367, 5.463], [5.758, 9.622, 11.699], [8.867, 2.793, 7.664], [2.78, 2.015, 12.065], [2.251, 5.004, 8.537], [7.91, 5.144, 7.987], [0.903, 7.174, 11.934], [3.472, 9.816, 8.018], [10.433, 9.369, 9.485], [2.523, 2.228, 18.46], [1.174, 7.844, 17.918], [2.054, 9.272, 23.814], [8.214, 8.924, 16.266], [0.922, 5.576, 19.264], [0.834, 2.934, 17.232], [3.639, 7.541, 18.195], [7.296, 5.773, 23.816], [3.772, 9.323, 20.114], [3.356, 4.142, 18.287], [2.368, 7.521, 21.997], [10.111, 9.276, 23.764], [10.108, 5.781, 23.771], [3.489, 2.401, 16.494], [0.765, 5.801, 16.407], [6.149, 0.524, 23.385], [4.898, 4.031, 21.804], [8.74, 5.777, 22.295], [6.294, 9.258, 19.934], [5.09, 7.499, 19.673], [4.898, 0.524, 21.799], [7.624, 4.026, 22.001], [7.362, 8.87, 14.423], [7.623, 0.525, 22.0], [3.726, 5.823, 20.187], [4.854, 5.784, 23.762], [6.212, 5.719, 19.944], [8.842, 2.23, 16.003], [6.152, 4.025, 23.388], [5.293, 0.517, 19.716], [7.622, 7.525, 22.003], [4.919, 4.173, 19.718], [2.372, 0.524, 21.997], [10.151, 0.525, 21.81], [10.11, 2.275, 23.766], [7.297, 9.275, 23.817], [2.369, 4.028, 21.991], [3.486, 9.273, 22.281], [4.855, 9.276, 23.754], [10.341, 0.542, 19.75], [2.537, 9.306, 18.474], [0.906, 0.523, 23.392], [10.15, 4.028, 21.812], [6.148, 7.524, 23.389], [3.065, 9.773, 16.412], [0.906, 4.024, 23.392], [9.13, 7.446, 18.131], [0.904, 7.522, 23.395], [1.051, 9.289, 19.939], [2.053, 5.77, 23.815], [9.013, 9.285, 20.005], [2.053, 2.277, 23.808], [3.383, 5.352, 16.082], [3.754, 2.292, 20.143], [7.502, 2.114, 17.805], [3.489, 5.775, 22.283], [8.738, 9.275, 22.293], [4.856, 2.276, 23.753], [10.111, 3.929, 19.697], [7.297, 2.275, 23.812], [6.524, 0.289, 17.956], [3.919, 0.585, 18.214], [8.741, 2.275, 22.291], [10.427, 7.488, 19.659], [3.488, 2.276, 22.279], [6.208, 2.408, 19.385], [9.014, 2.18, 20.219], [10.151, 7.522, 21.811], [9.062, 5.762, 20.176], [2.258, 6.027, 17.769], [7.701, 9.117, 18.286], [4.898, 7.524, 21.801], [9.102, 0.696, 18.057], [5.872, 4.419, 17.615], [8.683, 3.811, 18.224], [7.512, 3.044, 14.387], [5.34, 4.194, 14.553], [4.676, 0.506, 16.067], [4.519, 3.957, 16.366], [10.239, 7.799, 16.08], [1.255, 0.554, 18.105], [2.03, 10.174, 12.952], [10.736, 9.98, 16.006], [1.908, 10.053, 14.827], [10.451, 1.316, 16.537], [5.774, 9.685, 15.372], [9.148, 4.604, 14.377], [0.75, 4.054, 15.156], [4.847, 6.465, 13.171], [3.778, 0.725, 14.558], [1.54, 8.307, 14.781], [1.012, 2.404, 19.823], [7.656, 5.759, 18.39], [6.433, 7.572, 18.089], [6.1, 2.143, 16.15], [8.657, 10.395, 11.203]]}, "run_times": ["melt and quench of 2 cells with the learned potential PET-MAD, 64 runs (168 atoms): 2,430 to 6,181 s each on 4 vCPUs (AMD EPYC, Intel Xeon).", "r²SCAN relaxation, 128 runs (168 atoms): 105 to 1,023 s each on 16 vCPUs (AMD EPYC, Intel Xeon).", "HSE06 single point, 4 runs (168 atoms): 433 to 1,474 s each on 16 vCPUs (AMD EPYC, Intel Xeon)."]}